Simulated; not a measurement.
{"formula": "La3InO6", "space_group": "Cmc2_1", "property": "phonon spectrum", "method": {"name": "harmonic phonons by finite displacements in r²SCAN", "program": "The DFT code for the forces and phonopy 4.13 for the interpolation, with our own scripts for the force constants and sums", "known_error": "In our tests of r²SCAN on insulators without moments, the highest optical frequency at Γ, without any longitudinal shift, was typically 1.3% from the measured one (91 crystals) and the entropy at 298 K 1.2% (62), with nine in ten within about 6 and 4%, but one soft polar mode was 30% too low."}, "notes": ["The force constants are from frozen waves at 6 distinct wavevectors, on a superlattice that is at least 11 Å across.", "The LO–TO splitting is from Born charges and ε∞ found by perturbation theory with r²SCAN.", "The optical frequencies at Γ are without the shift of the longitudinal modes.", "The sums over the modes are given whether or not the crystal survives to each temperature, and leave out anharmonicity and thermal expansion.", "An instability between the calculated wavevectors could be missed, as could a weak one to a uniform strain.", "The Debye temperature is that of a Debye spectrum with the same mean frequency, and can lie far from the usual one, which rests on the sound waves.", "The dispersion's lines are in the reciprocal axes of the conventional cell, and run from Γ up to the wave that doubles the primitive cell. A point with * is interpolated, which is least sure for the lowest branches, and can make a real mode imaginary. At ζ = 0 the longitudinal modes have their shift for that direction.", "Wavevectors q are in the reciprocal axes of the conventional cell. After ≡ comes the shortest equivalent one.", "The remaining notes are on the crystal's structure and ground state.", "The gap in r²SCAN is typically 20 to 30% too narrow, by our tests."], "values": {"has_imaginary_modes": false, "highest_frequency_cm-1": 610, "optical_frequencies_at_gamma_cm-1": [57, 78, 90, 103, 105, 106, 112, 116, 117, 121, 127, 129, 130, 142, 146, 153, 169, 176, 188, 189, 192, 205, 220, 221, 234, 243, 246, 249, 266, 275, 276, 284, 285, 292, 293, 297, 299, 311, 318, 329, 333, 346, 350, 357, 426, 448, 466, 471, 485, 487, 490, 509, 516, 544, 565, 568, 583], "highest_longitudinal_frequency_at_gamma_cm-1": 610, "frequencies_at_zone_boundary_cm-1": {"q = (1/2, 1/2, 0)": [52, 55, 59, 62, 85, 89, 93, 105, 106, 109, 111, 119, 121, 121, 134, 142, 142, 149, 160, 164, 174, 187, 192, 194, 195, 219, 221, 237, 244, 257, 267, 269, 271, 275, 282, 290, 296, 297, 300, 303, 311, 322, 333, 344, 354, 366, 421, 428, 450, 456, 485, 487, 495, 503, 520, 536, 556, 565, 579, 583], "q = (1, 0, 0) ≡ (0, 1, 0)": [53, 62, 65, 74, 81, 87, 88, 94, 94, 109, 114, 119, 124, 135, 144, 147, 148, 158, 162, 172, 173, 178, 184, 184, 197, 197, 204, 218, 232, 263, 263, 264, 266, 278, 287, 299, 302, 302, 310, 311, 313, 322, 332, 333, 351, 370, 418, 424, 445, 456, 486, 493, 509, 519, 519, 525, 550, 561, 573, 594], "q = (0, 0, 1/2)": [58, 58, 64, 64, 77, 77, 91, 91, 98, 98, 112, 112, 129, 129, 138, 138, 155, 155, 162, 162, 177, 177, 197, 197, 206, 206, 238, 238, 240, 240, 255, 255, 276, 276, 292, 292, 294, 294, 322, 322, 336, 336, 350, 350, 358, 358, 426, 426, 454, 454, 471, 471, 486, 486, 504, 504, 565, 565, 595, 595], "q = (1, 0, 1/2)": [60, 60, 86, 86, 93, 93, 103, 103, 107, 107, 113, 113, 123, 123, 130, 130, 159, 159, 164, 164, 176, 176, 188, 188, 202, 202, 224, 224, 243, 243, 269, 269, 280, 280, 288, 288, 301, 301, 326, 326, 333, 333, 349, 349, 353, 353, 432, 432, 438, 438, 467, 467, 504, 504, 518, 518, 555, 555, 587, 587], "q = (1/2, 1/2, 1/2)": [65, 65, 78, 78, 92, 92, 98, 98, 102, 102, 110, 110, 125, 125, 141, 141, 152, 152, 159, 159, 177, 177, 190, 190, 214, 214, 234, 234, 248, 248, 264, 264, 278, 278, 285, 285, 300, 300, 314, 314, 331, 331, 348, 348, 360, 360, 429, 429, 450, 450, 467, 467, 487, 487, 521, 521, 559, 559, 589, 589]}, "dispersion_cm-1": {"(ζ, 0, 0)": {"ζ = 0": [0, 0, 0, 57, 78, 91, 103, 105, 106, 112, 116, 117, 121, 127, 129, 139, 142, 146, 153, 169, 176, 188, 189, 192, 208, 220, 221, 234, 246, 249, 265, 275, 276, 284, 285, 292, 293, 294, 297, 311, 318, 326, 333, 346, 350, 357, 419, 440, 448, 466, 471, 485, 487, 490, 516, 544, 565, 568, 575, 583], "ζ = 1/2*": [40, 42, 72, 76, 82, 86, 89, 95, 99, 112, 115, 118, 122, 129, 139, 144, 145, 146, 157, 161, 170, 184, 189, 195, 202, 212, 225, 237, 237, 261, 265, 269, 273, 279, 282, 289, 292, 294, 304, 314, 317, 324, 324, 335, 353, 374, 418, 429, 445, 466, 483, 487, 493, 497, 521, 536, 560, 561, 579, 585], "ζ = 1": [53, 62, 65, 74, 81, 87, 88, 94, 94, 109, 114, 119, 124, 135, 144, 147, 148, 158, 162, 172, 173, 178, 184, 184, 197, 197, 204, 218, 232, 263, 263, 264, 266, 278, 287, 299, 302, 302, 310, 311, 313, 322, 332, 333, 351, 370, 418, 424, 445, 456, 486, 493, 509, 519, 519, 525, 550, 561, 573, 594]}, "(0, ζ, 0)": {"ζ = 0": [0, 0, 0, 57, 78, 90, 103, 106, 106, 112, 116, 118, 121, 127, 130, 130, 146, 147, 153, 169, 178, 188, 189, 192, 205, 220, 221, 234, 243, 246, 265, 273, 275, 284, 285, 291, 293, 297, 299, 311, 318, 329, 333, 340, 350, 351, 426, 430, 448, 468, 471, 487, 488, 509, 516, 544, 555, 565, 572, 588], "ζ = 1/2*": [33, 35, 60, 72, 82, 87, 94, 94, 105, 105, 113, 116, 125, 132, 133, 137, 146, 152, 160, 167, 175, 182, 187, 195, 205, 206, 211, 230, 235, 255, 266, 268, 272, 274, 292, 294, 295, 302, 302, 305, 316, 323, 328, 343, 352, 365, 421, 428, 450, 452, 481, 489, 505, 511, 518, 537, 550, 567, 571, 591], "ζ = 1": [53, 62, 65, 74, 81, 87, 88, 94, 94, 109, 114, 119, 124, 135, 144, 147, 148, 158, 162, 172, 173, 178, 184, 184, 197, 197, 204, 218, 232, 263, 263, 264, 266, 278, 287, 299, 302, 302, 310, 311, 313, 322, 332, 333, 351, 370, 418, 424, 445, 456, 486, 493, 509, 519, 519, 525, 550, 561, 573, 594]}, "(0, 0, ζ)": {"ζ = 0": [0, 0, 0, 57, 79, 90, 103, 105, 106, 112, 116, 117, 121, 127, 129, 130, 142, 153, 158, 169, 176, 188, 189, 192, 205, 220, 223, 234, 243, 247, 249, 265, 276, 284, 285, 292, 293, 297, 299, 310, 311, 326, 329, 346, 350, 357, 426, 448, 462, 466, 472, 485, 490, 494, 509, 516, 554, 568, 583, 610], "ζ = 1/4*": [33, 35, 60, 78, 85, 85, 92, 95, 102, 106, 108, 112, 120, 123, 125, 140, 149, 149, 164, 170, 186, 187, 194, 200, 202, 206, 220, 235, 241, 247, 251, 271, 273, 282, 288, 292, 294, 294, 309, 316, 319, 335, 342, 346, 351, 356, 424, 441, 459, 459, 471, 481, 488, 489, 506, 511, 558, 571, 584, 606], "ζ = 1/2": [58, 58, 64, 64, 77, 77, 91, 91, 98, 98, 112, 112, 129, 129, 138, 138, 155, 155, 162, 162, 177, 177, 197, 197, 206, 206, 238, 238, 240, 240, 255, 255, 276, 276, 292, 292, 294, 294, 322, 322, 336, 336, 350, 350, 358, 358, 426, 426, 454, 454, 471, 471, 486, 486, 504, 504, 565, 565, 595, 595]}}, "density_of_states": {"bin_width_cm-1": 40, "percent_of_modes": [0, 6, 14, 10, 10, 7, 9, 11, 8, 2, 3, 5, 6, 3, 5, 0]}, "mean_frequency_cm-1": 271, "mean_frequency_by_element_cm-1": {"La": 139, "In": 164, "O": 355}, "debye_temperature_of_the_mean_frequency_K": 520, "widest_gap_cm-1": 43, "branch_groups": [{"branches": 46, "range_cm-1": [0, 375], "kinetic_energy_percent": {"O": 50, "La": 39, "In": 12}}, {"branches": 14, "range_cm-1": [418, 610], "kinetic_energy_percent": {"O": 94}}], "zero_point_energy_meV_per_atom": 50.4, "vibrational_free_energy_meV_per_atom": {"50 K": 50, "100 K": 48, "200 K": 35, "298 K": 13, "600 K": -92, "1000 K": -290}, "vibrational_entropy_J_per_K_mol_atoms": {"50 K": 2.1, "100 K": 7.2, "200 K": 17.2, "298 K": 25.0, "600 K": 40.9, "1000 K": 53.3}, "isochoric_heat_capacity_J_per_K_mol_atoms": {"50 K": 4.5, "100 K": 10.6, "200 K": 18.0, "298 K": 21.1, "600 K": 23.8, "1000 K": 24.5}, "isochoric_specific_heat_at_298_K_J_per_g_K": 0.336, "mean_on_site_force_constant_N_per_m": {"La": 194, "In": 290, "O": 135}, "rms_displacement_along_one_axis_at_298_K_Å": {"La": 0.073, "In": 0.081, "O": 0.091}, "rms_displacement_along_one_axis_at_0_K_Å": {"La": 0.033, "In": 0.036, "O": 0.06}, "rms_displacement_by_axis_at_298_K_Å": {"La": {"a": 0.073, "b": 0.075, "c": 0.071}, "In": {"a": 0.092, "b": 0.083, "c": 0.066}, "O": {"a": 0.096, "b": 0.09, "c": 0.087}}}, "structure": {"cell": {"a": 9.466, "b": 11.902, "c": 5.842}, "sites": [["La", "4a", 0, 0.1034, 0], ["La", "8b", 0.1958, 0.3934, 0.0432], ["In", "4a", 0, 0.314, 0.5678], ["O", "4a", 0, 0.2823, 0.2256], ["O", "4a", 0, 0.4681, 0.734], ["O", "8b", 0.1594, 0.0135, 0.2732], ["O", "8b", 0.1595, 0.2365, 0.7569]], "relaxed_in": "r²SCAN", "starting_structure": "a calculated one from the Alexandria database"}, "ground_state": {"method": "r²SCAN", "program": "dft", "energy_above_hull_meV_per_atom": 29, "magnetic_order": "none"}, "notes_on_the_results": {"notes": ["The zone's boundary is listed only where a wave doubles the cell. The softest mode there has 68% of its kinetic energy on La, 21% on In and 11% on O."]}, "run_times": {"this_property": ["r²SCAN single point (20 atoms, 64 k-points): 36 s on 4 vCPUs (AMD EPYC).", "r²SCAN single point, 145 runs: from 13 s (20 atoms, 64 k-points) to 45 s (40 atoms, 32 k-points) on 16 vCPUs (AMD EPYC), summing to 70 min.", "r²SCAN DFPT permittivity and Born charges with their ground state (20 atoms, 32 k-points, further k-points of its own for the field's response): 21 s on 16 vCPUs (AMD EPYC).", "phonopy, phonon spectrum and thermal properties from given force constants (20 atoms): 3 s on 4 vCPUs (AMD EPYC).", "phonopy, phonon density of states from given force constants (20 atoms): 2 s on 4 vCPUs (AMD EPYC).", "phonopy, phonon dispersion from given force constants (20 atoms): 1 s on 4 vCPUs (AMD EPYC).", "Together these used 19 vCPU-hours."]}}